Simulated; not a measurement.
{"material": "amorphous Hf₅₄Si₂₉La₁₇ oxide", "family": "amorphous high-κ oxides", "design": {"base": "Hf", "second": "La", "second_percent": 17, "third": "Si", "third_percent": 29, "fourth": null, "fourth_percent": 0, "nitrogen": 0}, "nominal_atomic_percent": {"Hf": 18.52, "La": 5.83, "O": 65.69, "Si": 9.95}, "method": "One cell of this glass, which learned potentials quenched from the melt and DFT then relaxed. One cell's values scatter about the glass's. Springs kept the hot anions from pairing. So fast a quench leaves more disorder than a real glass has, and the composition may really crystallise or unmix. VASP then calculated the cells in r²SCAN+rVV10 at one k-point, without spin. A cell counts as relaxed if no force is over 0.15 eV/Å. A learned potential proposes how the ions follow a strain or a field, and directions in which it slides are pinned. That can leave one cell's modulus a fifth too high. The moduli are Voigt's averages, an upper bound. Neighbours are counted within 1.32 times the cation's usual distance to its three nearest anions, and their means are over the cations. The mean bond length averages each kind of bond's median. The formation energy is from the elements' crystals and molecules, whose runs had their own cutoff and k-meshes, with no correction. The electrons' responses are plain r²SCAN's. The spectrum is of independent electrons on a finer mesh, with the empty bands raised by HSE06's shift. Tauc's line is fitted where α is 30,000 to 200,000 per cm, and no gap is given where it ends well below the cells' lowest transitions. The index is at 633 nm, from ε∞ in a finite field, with that spectrum's dispersion.", "check_against_measurements": {"summary": "Against measurements on dense films and bulk glasses of oxides and oxynitrides, this method's mean error, and its root-mean-square error in a change, were: density 1% low and 5% (45 cases); Young's modulus 18% low and 21% (29 cases); index 1% high and 3% (34 cases); dielectric constant κ 3% low and 37% (76 cases); Tauc gap 13% low and 23% (31 cases, and 1 with no value). Over amorphous materials of all sorts, they were 1% high and 2% for 50 bond lengths, and 1% high and 13% for 53 coordination numbers. No formation energy or thermal conductivity was compared.", "properties": {"density": {"bar": "met", "least_change_taken_as_resolved": "12%"}, "Young's modulus": {"bar": "missed, with an error in a change of 21% (23% among films), against a bar of 11% and 64% for predicting no change", "least_change_taken_as_resolved": "26%"}, "refractive index": {"bar": "missed, with an error in a change of 4.1% among films, against a bar of 3.5% and 19% for predicting no change", "least_change_taken_as_resolved": "7%"}, "dielectric constant κ": {"bar": "missed, with an error in a change of 37% (45% among films), against a bar of 15% and 90% for predicting no change", "least_change_taken_as_resolved": "57%"}, "Tauc gap": {"bar": "missed, with an error in a change of 23%, against a bar of 9% and 39% for predicting no change", "least_change_taken_as_resolved": "26%"}, "mean bond length": {"bar": "missed, with an error in a change of 2.7% among films, against a bar of 2% and 22% for predicting no change", "least_change_taken_as_resolved": "4%"}, "mean coordination number": {"bar": "missed, with an error in a change of 13% (15% among films), against a bar of 10% and 69% for predicting no change", "least_change_taken_as_resolved": "17%"}}}, "atoms_in_the_cell": {"Hf": 19, "La": 6, "O": 67, "Si": 10}, "density_g_per_cm3": 6.785, "youngs_modulus_gpa": 88.56, "mean_coordination": 5.629, "mean_bond_length_angstrom": 2.087, "formation_energy_ev_per_atom": -3.519, "static_dielectric_constant": 15.393, "refractive_index": 1.907, "tauc_gap_ev": 5.756, "bulk_modulus_gpa": 82.081, "shear_modulus_gpa": 33.541, "electronic_dielectric_constant": 3.551, "hse06_gap_between_levels_at_gamma_ev": 5.33, "failures": [], "structure_from_the_learned_potential": {"cubic_cell_side_angstrom": 11.108, "positions_angstrom": {"Hf": [[6.231, 3.093, 5.418], [1.426, 9.651, 6.194], [5.991, 8.414, 3.92], [4.766, 10.132, 6.568], [0.72, 1.542, 8.559], [10.923, 7.052, 8.27], [3.697, 10.815, 10.01], [8.546, 2.338, 1.124], [4.293, 7.492, 8.017], [5.61, 1.831, 8.35], [11.105, 4.122, 6.721], [2.723, 8.066, 3.027], [8.516, 3.475, 8.488], [7.524, 8.051, 7.15], [10.939, 2.293, 3.318], [9.937, 5.537, 2.012], [7.49, 10.834, 9.921], [8.464, 10.352, 1.922], [2.844, 1.769, 6.342]], "La": [[3.08, 3.322, 0.223], [8.923, 0.135, 6.746], [7.13, 7.139, 10.897], [3.581, 0.443, 2.911], [5.952, 5.128, 2.571], [9.813, 8.36, 4.553]], "O": [[0.607, 8.736, 7.739], [5.06, 3.208, 9.867], [3.212, 9.107, 10.905], [9.656, 7.209, 10.097], [4.183, 6.967, 4.171], [3.164, 8.75, 6.775], [1.273, 0.5, 6.988], [1.041, 0.647, 3.334], [8.167, 5.692, 1.368], [6.094, 7.304, 2.269], [3.593, 1.04, 8.359], [7.694, 1.666, 9.02], [1.069, 7.443, 10.37], [1.875, 9.723, 2.101], [10.621, 7.399, 1.564], [1.578, 11.106, 9.812], [6.903, 3.259, 7.304], [10.64, 10.195, 5.59], [10.66, 9.417, 10.988], [6.178, 0.283, 7.235], [4.637, 2.561, 6.627], [10.943, 3.102, 5.037], [1.33, 3.47, 2.52], [7.598, 1.409, 5.056], [9.338, 7.292, 7.2], [6.906, 0.426, 2.484], [7.587, 4.235, 4.342], [2.504, 5.053, 4.466], [5.41, 1.87, 3.959], [2.748, 2.442, 4.435], [6.75, 3.181, 0.84], [7.58, 6.713, 5.292], [5.634, 0.406, 10.047], [4.613, 9.514, 8.599], [10.324, 9.831, 2.644], [10.147, 2.411, 7.703], [7.555, 9.402, 0.31], [3.256, 11.04, 5.484], [4.282, 9.276, 3.076], [5.426, 5.315, 0.242], [6.248, 7.199, 8.551], [0.991, 2.995, 10.091], [0.044, 5.026, 0.396], [5.824, 10.476, 4.627], [3.818, 3.84, 2.379], [8.008, 9.59, 8.479], [1.396, 8.413, 4.493], [7.827, 9.009, 3.238], [2.708, 6.994, 1.295], [5.046, 4.641, 4.852], [5.652, 8.36, 6.143], [9.047, 4.654, 6.508], [10.437, 4.742, 8.87], [8.121, 9.409, 5.815], [7.379, 4.633, 9.727], [9.345, 1.165, 2.66], [3.462, 1.107, 0.566], [1.625, 3.06, 7.362], [3.432, 6.798, 9.687], [3.815, 6.019, 6.73], [9.485, 3.117, 10.554], [8.592, 0.567, 0.274], [9.775, 3.532, 2.186], [10.32, 0.388, 9.39], [9.717, 5.797, 4.077], [0.673, 5.933, 6.89], [0.292, 0.448, 0.907]], "Si": [[0.558, 10.631, 2.261], [3.86, 5.709, 5.179], [0.139, 10.838, 10.55], [2.671, 7.586, 10.882], [6.184, 4.075, 10.665], [2.622, 3.752, 3.476], [8.49, 5.359, 5.111], [6.556, 0.692, 4.036], [10.751, 7.803, 0.014], [10.833, 4.029, 10.315]]}}, "structure_relaxed_by_dft": {"cubic_cell_side_angstrom": 11.093, "positions_angstrom": {"Hf": [[6.216, 3.09, 5.421], [1.442, 9.643, 6.182], [6.028, 8.402, 3.953], [4.757, 10.123, 6.549], [0.711, 1.534, 8.544], [10.92, 7.051, 8.255], [3.672, 10.817, 9.992], [8.515, 2.316, 1.126], [4.316, 7.488, 8.003], [5.593, 1.835, 8.34], [11.081, 4.116, 6.713], [2.74, 8.056, 3.036], [8.499, 3.477, 8.481], [7.534, 8.05, 7.138], [10.913, 2.282, 3.31], [9.94, 5.505, 2.036], [7.47, 10.825, 9.889], [8.482, 10.331, 1.89], [2.822, 1.771, 6.327]], "La": [[3.068, 3.313, 0.212], [8.905, 0.131, 6.739], [7.134, 7.128, 10.899], [3.609, 0.432, 2.908], [5.942, 5.112, 2.583], [9.812, 8.344, 4.526]], "O": [[0.649, 8.728, 7.756], [5.056, 3.218, 9.844], [3.186, 9.111, 10.893], [9.631, 7.183, 10.081], [4.192, 6.962, 4.185], [3.173, 8.74, 6.758], [1.266, 0.495, 6.969], [1.058, 0.657, 3.311], [8.17, 5.686, 1.398], [6.097, 7.285, 2.304], [3.557, 1.071, 8.36], [7.68, 1.659, 9.002], [1.066, 7.417, 10.354], [1.903, 9.703, 2.105], [10.609, 7.37, 1.574], [1.558, 11.077, 9.778], [6.881, 3.253, 7.303], [10.625, 10.154, 5.611], [10.634, 9.383, 10.979], [6.169, 0.27, 7.245], [4.631, 2.527, 6.605], [10.888, 3.061, 5.046], [1.276, 3.52, 2.538], [7.597, 1.41, 5.056], [9.371, 7.321, 7.127], [6.928, 0.446, 2.46], [7.574, 4.23, 4.347], [2.482, 5.075, 4.456], [5.413, 1.88, 3.936], [2.731, 2.455, 4.425], [6.73, 3.183, 0.845], [7.55, 6.712, 5.27], [5.613, 0.412, 10.032], [4.587, 9.514, 8.581], [10.34, 9.805, 2.621], [10.126, 2.409, 7.706], [7.526, 9.395, 0.286], [3.242, 11.03, 5.466], [4.303, 9.256, 3.095], [5.415, 5.328, 0.251], [6.267, 7.209, 8.559], [0.985, 2.992, 10.069], [0.035, 5.019, 0.397], [5.825, 10.476, 4.613], [3.784, 3.843, 2.366], [8.015, 9.588, 8.44], [1.397, 8.403, 4.489], [7.835, 9.002, 3.204], [2.706, 6.992, 1.3], [5.021, 4.62, 4.852], [5.643, 8.34, 6.164], [9.023, 4.666, 6.523], [10.413, 4.734, 8.856], [8.065, 9.393, 5.763], [7.376, 4.634, 9.726], [9.353, 1.128, 2.639], [3.443, 1.098, 0.563], [1.609, 3.05, 7.349], [3.446, 6.806, 9.679], [3.812, 6.002, 6.74], [9.459, 3.101, 10.548], [8.589, 0.563, 0.25], [9.735, 3.51, 2.185], [10.282, 0.36, 9.348], [9.725, 5.785, 4.105], [0.694, 5.92, 6.898], [0.297, 0.438, 0.882]], "Si": [[0.583, 10.614, 2.24], [3.848, 5.704, 5.183], [0.117, 10.801, 10.514], [2.666, 7.582, 10.869], [6.172, 4.082, 10.659], [2.591, 3.766, 3.471], [8.476, 5.358, 5.116], [6.567, 0.703, 4.015], [10.733, 7.765, 0.019], [10.806, 4.018, 10.303]]}}, "run_times": ["melt and quench on the learned potential PET-MAD-S 1.6 (with VASP's single points, to correct its pressure), 6 runs (99 to 102 atoms): 6,871 to 7,518 s each on 4 vCPUs (AMD EPYC).", "r²SCAN+rVV10 relaxation in VASP, 6 runs (99 to 102 atoms): 841 to 6,622 s each on 16 vCPUs (AMD EPYC, Intel Xeon).", "r²SCAN response to a field in VASP, 4 runs (99 to 102 atoms): 2,326 to 4,687 s each on 16 vCPUs (AMD EPYC).", "a step, with no result: 6,052 s on 16 vCPUs (AMD EPYC).", "r²SCAN+rVV10 force constants in VASP, 4 runs (99 to 102 atoms): 972 to 1,205 s each on 16 vCPUs (AMD EPYC, Intel Xeon).", "r²SCAN+rVV10 elastic constants in VASP, 6 runs (99 to 102 atoms): 1,638 to 4,924 s each on 16 vCPUs (AMD EPYC).", "HSE06 levels in VASP, 4 runs (99 to 102 atoms): 317 to 794 s each on 16 vCPUs (AMD EPYC, Intel Xeon).", "r²SCAN optical spectrum in VASP, 4 runs (99 to 102 atoms): 890 to 2,234 s each on 16 vCPUs (AMD EPYC)."]}